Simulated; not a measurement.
{"formula": "RbBe2(BO3)F2", "space_group": "R-3c", "property": "electronic permittivity and Born charges", "method": {"name": "HSE06 perturbation theory, with the ions held, on the structure from r²SCAN", "program": "dft", "known_error": "In our tests of HSE06 on 19 crystals without moments, the electronic permittivity was typically 2% from the measured one, and at worst 35% too low."}, "notes": ["The indices and the reflectance, at normal incidence, hold well below the gap and above the vibrations, and the polarisability is by Clausius and Mossotti's relation. A single permittivity is a mean over directions, and the single index and the reflectance follow from the mean electronic permittivity. The principal indices are listed lowest first, and the birefringence is their spread.", "Tensors have x along a and y in the plane of a and b, and a Born tensor is that of the atom at its site's listed position, with a row for each direction of the field.", "The structure's stability wasn't tested in HSE06.", "The remaining notes are on the crystal's structure and ground state.", "The gap in r²SCAN is typically 20 to 30% too narrow, by our tests."], "values": {"electronic_permittivity": 2.13, "refractive_index": 1.46, "principal_refractive_indices": [1.41, 1.483, 1.483], "birefringence": 0.073, "reflectance_below_the_gap": 0.035, "electronic_polarisability_Å3_per_formula_unit": 7.34, "electronic_permittivity_tensor": [[2.2, 0, 0], [0, 2.2, 0], [0, 0, 1.99]], "born_charges_e": [{"site": "Rb", "mean": 1.23, "tensor": [[1.23, 0, 0], [0, 1.23, 0], [0, 0, 1.24]]}, {"site": "Be", "mean": 1.82, "tensor": [[1.92, 0.14, 0], [-0.14, 1.92, 0], [0, 0, 1.63]]}, {"site": "B", "mean": 2.04, "tensor": [[2.73, 0, 0], [0, 2.73, 0], [0, 0, 0.66]]}, {"site": "O", "mean": -1.6, "tensor": [[-2.34, 0, 0], [0, -1.62, 0.2], [0, 0.19, -0.84]]}, {"site": "F", "mean": -1.06, "tensor": [[-0.93, -0.03, 0], [0.03, -0.93, 0], [0, 0, -1.32]]}]}, "measured": ["Measured on RbBe2BO3F2 (R32): size of the birefringence 0.0751 (single crystal, at 546 nm).", "Measured on RbBe2BO3F2 (R32): size of the birefringence 0.073 (at 694.3 nm).", "Measured on RbBe2BO3F2 (R32): size of the birefringence 0.078 (at 400 nm)."], "structure": {"cell": {"a": 4.442, "c": 39.535}, "sites": [["Rb", "6b", 0, 0, 0], ["Be", "12c", 0, 0, 0.0976], ["B", "6a", 0, 0, 0.25], ["O", "18e", 0.3087, 0, 0.25], ["F", "12c", 0, 0, 0.1362]], "relaxed_in": "r²SCAN", "starting_structure": "a calculated one from the Open Quantum Materials Database"}, "ground_state": {"method": "r²SCAN", "program": "dft", "energy_above_hull_meV_per_atom": 0, "magnetic_order": "none"}, "run_times": {"this_property": ["HSE06 single point (18 atoms, 16 k-points): 14 s on 16 vCPUs (Intel Xeon).", "HSE06 DFPT permittivity and Born charges with their ground state (18 atoms, 16 k-points, further k-points of its own for the field's response): 34 s on 16 vCPUs (Intel Xeon).", "Together these used 13 vCPU-minutes."]}}